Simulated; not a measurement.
{"formula": "SrYRh2", "space_group": "P4/mmm", "property": "Bader charges", "method": {"name": "r²SCAN, with Bader's analysis of the density", "program": "our DFT code", "known_error": "In our tests on over 100 crystals, our DFT code's and VASP's mean charges of an element differed by 0.01 e in the median, and by about 0.3 e at most, in perchlorates, where our DFT code's match a calculation with all the electrons."}, "notes": ["A Bader charge is not an oxidation state: in a salt it's usually smaller, and in an alloy it also counts how the atoms share the space.", "Our own script averages the atoms' charges, and gives any maximum of the density on a bond between two like atoms of a non-metal or metalloid to those atoms.", "Electrons between the atoms, as in an electride, count as an atom's unless the density has a maximum there."], "values": {"mean_charges_e": {"Sr": 1.23, "Y": 1.6, "Rh": -1.41}, "mean_basin_volumes_Å3": {"Sr": 18.0, "Y": 14.4, "Rh": 26.9}}, "structure": {"cell": {"a": 3.459, "c": 7.202}, "sites": [["Sr", "1a", 0, 0, 0], ["Y", "1b", 0, 0, 0.5], ["Rh", "2h", 0.5, 0.5, 0.2833]], "relaxed_in": "r²SCAN", "starting_structure": "a calculated one from the Alexandria database"}, "ground_state": {"method": "r²SCAN", "program": "our DFT code", "energy_above_hull_meV_per_atom": 100, "magnetic_order": "none"}, "run_times": {"this_property": ["Our DFT code, r²SCAN single point with Bader charges (4 atoms, 2,352 k-points): 21 s on 4 vCPUs (Intel Xeon)."]}}